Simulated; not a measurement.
{"material": "amorphous C₄₈H₂₇Si₂₅ at 2.115 g/cm³", "nominal_atomic_percent": {"C": 48.0, "H": 27.0, "Si": 25.0}, "how_its_cells_were_made": "Learned potentials (NEPs) cooled 6 melts of about 124 atoms (starting temperature 3500 to 4000 K) at 7.6 to 8.8 K/ps, at the stated density. Of several coolings of each, the amorphous one of lowest energy was annealed by the learned potential PET-MAD. The amorphous ones were 1 from NEP89 and 5 from the NEP fitted to PBEsol. VASP, in r²SCAN+rVV10 without spin, then relaxed each glass's atoms at 0 K. Springs hindered gas molecules from forming while it was hot. The density is an input. So fast a quench leaves far more dangling bonds than a real film has, and the composition may really crystallise or unmix.", "cell": "Number 4 of 6. One cell's values scatter about the glass's.", "atoms_in_the_cell": {"C": 60, "H": 34, "Si": 31}, "structure": {"method": "A learned potential's quench, last relaxed in r²SCAN+rVV10 by our DFT code.", "cubic_cell_side_angstrom": 10.847, "positions_angstrom": {"C": [[8.89, 8.28, 3.73], [5.52, 9.13, 8.2], [10.75, 9.85, 5.89], [4.76, 4.3, 6.84], [9.97, 7.28, 1.06], [2.88, 5.68, 1.75], [8.74, 6.96, 0.1], [9.9, 0.24, 5.9], [9.65, 5.2, 2.62], [4.52, 2.17, 4.02], [1.24, 9.85, 6.2], [4.86, 1.5, 9.89], [1.27, 1.48, 6.55], [7.17, 0.58, 6.82], [10.51, 6.69, 5.21], [1.12, 6.62, 4.51], [8.93, 1.04, 1.23], [9.96, 3.46, 0.33], [9.04, 4.5, 0.54], [5.76, 4.7, 10.33], [4.8, 8.92, 4.12], [8.25, 8.82, 6.86], [6.09, 3.53, 6.51], [6.49, 0.09, 2.71], [6.12, 2.62, 1.61], [5.99, 8.47, 10.65], [3.57, 0.04, 1.58], [6.92, 10.14, 4.02], [8.84, 5.5, 10.36], [9.27, 0.21, 9.09], [3.69, 9.25, 9.91], [0.88, 9.47, 2.5], [9.12, 3.81, 6.51], [1.2, 1.93, 2.17], [5.12, 8.38, 2.89], [2.26, 0.65, 9.32], [6.58, 8.23, 2.46], [9.01, 7.88, 9.72], [8.4, 4.72, 1.8], [4.42, 8.29, 0.02], [7.69, 5.21, 4.67], [6.33, 8.63, 9.19], [7.4, 8.63, 3.7], [1.89, 8.39, 1.96], [7.74, 2.2, 4.19], [7.47, 2.76, 9.31], [10.18, 3.88, 3.28], [6.37, 4.8, 3.91], [4.09, 9.42, 8.42], [1.89, 3.6, 8.54], [10.46, 1.22, 9.43], [5.69, 9.81, 4.92], [4.48, 5.05, 9.56], [7.1, 5.94, 7.95], [4.66, 1.79, 8.41], [8.85, 10.21, 1.12], [0.01, 1.41, 5.65], [10.65, 6.06, 1.77], [5.79, 5.59, 0.76], [2.14, 0.22, 6.38]], "H": [[1.79, 7.36, 4.95], [1.49, 2.19, 3.19], [3.74, 8.99, 4.37], [10.03, 4.37, 6.75], [1.47, 4.28, 7.78], [1.84, 2.34, 6.18], [4.12, 4.46, 5.97], [0.14, 9.58, 10.28], [1.53, 5.65, 4.82], [1.73, 4.08, 9.51], [10.01, 7.58, 9.34], [10.73, 3.67, 10.43], [2.72, 0.29, 5.44], [2.61, 9.01, 9.92], [4.03, 1.61, 4.81], [0.37, 1.27, 4.62], [6.96, 8.06, 4.52], [9.66, 5.46, 9.62], [0.98, 9.53, 3.59], [1.74, 8.88, 6.23], [5.1, 10.73, 5.09], [10.57, 6.07, 6.1], [0.22, 5.45, 0.95], [3.67, 5.54, 2.51], [0.35, 3.96, 3.71], [1.83, 2.55, 1.51], [5.53, 5.48, 4.11], [1.68, 8.25, 0.88], [3.53, 8.73, 7.77], [3.82, 2.96, 3.71], [10.39, 2.37, 5.69], [2.56, 4.66, 1.49], [9.12, 2.91, 7.13], [10.75, 7.55, 0.33]], "Si": [[6.61, 4.49, 2.09], [7.53, 4.81, 6.51], [4.95, 1.18, 2.45], [6.92, 7.11, 0.88], [8.78, 10.66, 7.4], [8.93, 1.87, 10.24], [4.09, 6.24, 0.28], [3.82, 3.61, 8.37], [10.27, 2.47, 1.87], [3.7, 0.26, 10.56], [9.3, 9.67, 10.23], [6.49, 9.65, 6.66], [5.15, 5.89, 7.88], [6.89, 9.72, 1.29], [1.11, 1.87, 8.43], [7.5, 1.62, 2.36], [1.44, 6.65, 2.58], [3.76, 8.91, 1.72], [9.85, 8.89, 2.18], [0.87, 0.19, 10.35], [3.38, 0.29, 7.9], [8.85, 3.63, 4.61], [6.07, 3.07, 4.67], [7.76, 7.74, 8.34], [6.44, 2.07, 7.71], [7.39, 4.7, 9.37], [9.05, 6.34, 3.99], [1.64, 0.19, 1.71], [8.0, 0.59, 5.09], [9.64, 8.4, 5.51], [6.01, 2.69, 10.62]]}}, "density": {"method": "It's an input.", "g_per_cm3": 2.12}, "pressure": {"method": "The static pressure at that density, in r²SCAN+rVV10 by our DFT code.", "known_error": "It was within 1.5 GPa of VASP's in 19 films. It depends on the quench, and isn't a prediction of a deposited film's stress.", "gpa": -4.6}, "thermal_conductivity": {"method": "Calculated by the harmonic theory of Allen and Feldman, in r²SCAN+rVV10 without spin, by our plane-wave PAW DFT code. That relaxed the cell's atoms again at its volume, to 0.003 eV/Å, and found its force constants by perturbation theory, at 500 eV and the k-point (¼, ¼, ¼). They were interpolated to 4×4×4 wavevectors. The long-ranged forces of the Born charges are left out in this cell, where the filled and empty levels at that k-point, which may be a defect's, lie within 0.5 eV, and the levels there are smeared by 0.05 eV. A mode's diffusivity sums its couplings to the others by the heat flux, and we gave that sum's delta function a Gaussian's standard deviation of 1.8 meV, which is four spacings of the lower half of the modes. The modes have Bose–Einstein statistics, and the structure is frozen at every temperature. Anharmonicity, the long free paths of sound waves, any electrons' heat and a film's interfaces are left out.", "known_error": "It failed its check, and can read far too low. For 17 films of silicon nitride, silicon and carbon at room temperature, it gave a median 0.7 of the measured value, and 0.4 to 1.0 for eight in ten. It told them apart no better than one constant does. Hydrogenated silicon came out at a third of the measured value, and a bulk diamond-like carbon at under a tenth. Three carbon films read 0.8 to 1.5 at room temperature, and 0.4 to 0.9 at 100 K.", "cautions": ["Some of these results are doubtful; see the notes after them."], "at_300_k_w_per_m_k": 0.821, "along_x_y_and_z_at_300_k_w_per_m_k": [0.766, 0.838, 0.859], "by_temperature_w_per_m_k": {"100 K": 0.344, "150 K": 0.528, "200 K": 0.661, "250 K": 0.754, "300 K": 0.821, "400 K": 0.904, "500 K": 0.95, "600 K": 0.979}, "notes_on_the_results": {"cautions": ["In this cell, halving or doubling the Gaussian changes the value at 100 K by 19%."]}}, "run_times": ["r²SCAN+rVV10 relaxation, perturbation theory and Allen–Feldman sums in our DFT code (125 atoms): 593 s on 16 vCPUs (AMD EPYC)."]}